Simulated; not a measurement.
{"formula": "Pt2Cu5Au2", "space_group": "C2/m", "property": "orbital make-up of the electronic states", "method": {"name": "r²SCAN, with Löwdin's projections of the states", "program": "our DFT code", "known_error": "In our tests on 61 crystals, our DFT code and VASP agreed within 0.05 eV on a centre and 1 point on a share nine times in ten, but another choice of orbitals often changes a share by 10 to 60% of itself, and typically moves a centre by 0.1 eV, or by 0.3 for an early metal's d and 0.7 for a metal's p."}, "notes": ["Our DFT code projects the states on free atoms' orbitals, made orthogonal by Löwdin's method, and our own script averages over energy, so counts and shares are approximate.", "A shell's centre is the mean energy of the middle 80% of its filled states, over all its element's atoms, and its marks are the means around their 10% and 90% points. Its count includes its share of the bonds, so a formally empty shell has one too.", "Energies are from the Fermi level, and states are counted down to −12 eV. A shell may have gaps between its marks, so its centre is a mean and needn't be a level. Weight in a distant band can pull a mark far out, and the centre too.", "Densities of states are of both spins, and are converged to about 5%, except beside narrow peaks and in dips. Those at the Fermi level are averaged over about 0.1 eV, so beside a steep edge they take in its tail.", "These states are calculated without spin–orbit coupling, which would split Au 5d and Pt 5d."], "caution": "Some of these results are doubtful; see the notes after them.", "values": {"filled_shells": {"Pt 5d": {"electrons_per_atom": 9.2, "centre_eV": -3.08, "lower_mark_eV": -5.5, "upper_mark_eV": -0.8}, "Cu 3d": {"electrons_per_atom": 9.8, "centre_eV": -2.49, "lower_mark_eV": -4.2, "upper_mark_eV": -1.3}, "Au 5d": {"electrons_per_atom": 9.7, "centre_eV": -4.63, "lower_mark_eV": -6.4, "upper_mark_eV": -2.0}}, "states_at_the_fermi_level_per_eV_per_atom": 0.37, "mean_states_per_eV_per_atom_in_ranges_from_the_fermi_level": {"−1.5 to 0 eV": 1.09, "−0.3 to 0 eV": 0.4, "0 to 0.3 eV": 0.31, "0 to 1.5 eV": 0.28}, "shares_at_the_fermi_level_percent": {"Pt 5d": 24, "Cu 3d": 22, "Au 5d": 7, "the rest": 46}, "states_at_the_fermi_level_per_eV_per_atom_of_its_element": {"Pt 5d": 0.4, "Cu 3d": 0.15, "Au 5d": 0.12}}, "structure": {"cell": {"a": 14.646, "b": 2.755, "c": 6.332, "beta": 98.9}, "sites": [["Pt", "4i", 0.104, 0, 0.3841], ["Cu", "2a", 0, 0, 0], ["Cu", "4i", 0.2792, 0, 0.3466], ["Cu", "4i", 0.4508, 0, 0.3116], ["Au", "4i", 0.3341, 0, 0.961]], "relaxed_in": "r²SCAN", "starting_structure": "a calculated one from the Alexandria database"}, "ground_state": {"method": "r²SCAN", "program": "our DFT code", "energy_above_hull_meV_per_atom": 81, "magnetic_order": "none"}, "notes_on_the_results": {"notes": ["Within 1.5 eV of the Fermi level the density of states, per eV and atom and averaged over about 0.1 eV, is highest (1.98) at the lower end of that range. Within 1.5 eV of the Fermi level it is lowest (0.25) at +1.35 eV.", "The rest of the states lies in shells that aren't named, such as most elements' outer s, or in no orbital, as between the atoms. At the Fermi level it is so large that the named shells are a poor description. Most metals' empty p shells aren't projected on, so their neighbours' counts and shares take in part of that weight.", "The remaining notes are on the crystal's structure and ground state.", "The crystal's relaxation began in space group P-1 with 9 atoms in the primitive cell, and ended within 0.03 Å of the higher symmetry of space group C2/m."]}, "run_times": {"this_property": ["Our DFT code, r²SCAN single point with density of states (9 atoms, 390 k-points, 2,376-point k-mesh for the density of states): 2.0 min on 16 vCPUs (Intel Xeon)."]}}